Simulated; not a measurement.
{"material": "amorphous Ni₆₈Si₂₇W₅", "family": "amorphous metals", "design": {"base": "Ni", "second": "W", "second_percent": 5, "third": "Si", "third_percent": 27, "fourth": null, "fourth_percent": 0}, "nominal_atomic_percent": {"Ni": 68.0, "Si": 27.0, "W": 5.0}, "method": "One cell of this glass, which learned potentials quenched from the melt and DFT then relaxed. One cell's values scatter about the glass's. So fast a quench leaves more disorder than a real glass has, and the composition may really crystallise or unmix. VASP then calculated the cells in r²SCAN at one k-point, without spin. A cell counts as relaxed if no force is over 0.15 eV/Å. For the moduli, our DFT code relaxed the atoms of this cell further, to a tolerance of 0.01 eV/Å, in r²SCAN at one k-point, at VASP's volume and with spin treated as in VASP. No atom moved by more than 0.03 Å. Our DFT code then relaxed the atoms again under each of six strains, at ±1%. A cell gives no moduli if an atom then moves by over 0.15 Å. One k-point is coarse for a metal, so a finer mesh could move the moduli either way. The moduli are Voigt's averages, an upper bound. Neighbours are counted within the mean of their solid-angle shells, and their means are over the atoms. The mean bond length averages each kind of bond's median. The formation energy is from the elements' crystals and molecules, whose runs had their own cutoff and k-meshes, with no correction.", "check_against_measurements": {"summary": "Against measurements on amorphous metals, this method's mean error, and its root-mean-square error in a change, were: density 3% high and 9% (31 cases); Young's modulus 9% low and 17% (58 cases, and 2 with no value). Over amorphous materials of all sorts, they were 1% high and 2% for 50 bond lengths, and 1% high and 13% for 53 coordination numbers. No formation energy or thermal conductivity was compared. Magnetisations were compared almost only for alloys rich in Fe, Co and Ni. The spins start parallel, so a dilute alloy can keep a moment here and really be no ferromagnet, as Co₄₅Y₅₅ did, with 0.12 T. Moduli for which DFT relaxed the atoms under strain, as here, weren't compared with measurements. In those that were, a learned potential proposed how the atoms shift, which relaxes them less fully, and so gives stiffer values. So this record's method is probably further below measured moduli, on average, than that comparison shows.", "properties": {"density": {"bar": "missed, with an error in a change of 9%, against a bar of 5.5% and 80% for predicting no change", "least_change_taken_as_resolved": "10%"}, "Young's modulus": {"bar": "unchecked", "least_change_taken_as_resolved": "22%"}}}, "atoms_in_the_cell": {"Ni": 68, "Si": 27, "W": 5}, "density_g_per_cm3": 8.436, "youngs_modulus_gpa": 127.607, "mean_coordination": 11.7, "mean_bond_length_angstrom": 2.475, "formation_energy_ev_per_atom": -0.316, "bulk_modulus_gpa": 209.401, "shear_modulus_gpa": 45.625, "failures": [], "structure_from_the_learned_potential": {"cubic_cell_side_angstrom": 10.394, "positions_angstrom": {"Ni": [[3.122, 8.606, 7.288], [0.471, 9.063, 7.214], [3.623, 0.366, 8.815], [1.603, 5.995, 10.303], [4.155, 8.496, 9.799], [10.235, 3.747, 3.561], [9.069, 0.775, 1.877], [9.871, 5.663, 1.346], [6.238, 3.388, 3.317], [3.532, 6.08, 6.461], [1.59, 4.377, 2.017], [4.576, 9.997, 3.436], [2.159, 2.165, 10.047], [2.299, 1.147, 5.874], [5.602, 10.178, 0.811], [6.69, 1.722, 5.085], [0.892, 1.893, 1.775], [5.52, 5.845, 4.949], [8.491, 4.556, 7.596], [1.669, 5.209, 4.314], [2.492, 8.458, 3.184], [8.99, 9.033, 3.347], [6.111, 8.12, 3.186], [8.219, 4.849, 3.276], [6.861, 0.363, 7.045], [6.727, 8.746, 9.307], [7.789, 6.896, 4.692], [2.376, 0.631, 3.422], [5.247, 7.159, 7.888], [8.34, 7.249, 10.318], [1.024, 0.763, 8.414], [3.201, 2.556, 1.918], [4.193, 1.984, 4.262], [5.984, 7.151, 0.79], [8.016, 6.983, 2.264], [0.685, 9.617, 4.824], [8.943, 2.598, 5.818], [10.308, 1.382, 4.046], [3.188, 3.524, 6.115], [5.028, 2.149, 7.6], [0.589, 10.193, 0.372], [9.129, 3.258, 1.504], [0.997, 6.689, 7.889], [6.952, 5.842, 9.022], [1.986, 8.203, 0.82], [7.113, 8.399, 6.645], [5.404, 4.647, 7.404], [2.531, 4.426, 8.53], [3.93, 4.45, 3.556], [4.62, 5.57, 9.779], [4.616, 0.257, 6.049], [8.731, 10.118, 5.674], [8.977, 1.218, 8.093], [5.146, 4.061, 1.281], [6.951, 2.254, 1.053], [6.963, 0.355, 2.923], [7.332, 4.291, 5.441], [8.934, 7.019, 7.685], [0.834, 3.13, 5.632], [3.649, 6.213, 1.721], [10.378, 8.155, 9.511], [10.06, 6.723, 3.63], [8.273, 3.169, 9.539], [1.574, 7.388, 5.464], [8.603, 10.055, 10.145], [4.829, 8.171, 5.461], [4.626, 1.948, 10.369], [0.46, 3.867, 10.324]], "Si": [[1.574, 5.071, 6.561], [4.274, 8.423, 1.715], [3.1, 6.752, 8.68], [5.94, 5.76, 2.74], [5.94, 3.655, 9.425], [9.646, 7.957, 5.573], [5.242, 3.534, 5.427], [1.47, 6.555, 2.327], [5.196, 9.414, 7.832], [2.918, 9.448, 5.151], [0.571, 10.039, 2.603], [9.977, 8.079, 1.376], [1.955, 9.169, 9.141], [7.491, 9.03, 1.446], [3.056, 4.18, 0.337], [5.143, 1.58, 2.26], [9.726, 5.622, 9.351], [9.935, 1.71, 10.199], [2.74, 2.217, 7.87], [6.992, 6.169, 6.706], [3.532, 6.659, 4.179], [0.117, 0.981, 6.347], [6.493, 9.717, 4.865], [8.287, 2.341, 3.477], [8.707, 9.282, 8.052], [7.234, 2.69, 7.284], [2.076, 2.892, 3.826]], "W": [[6.668, 1.029, 9.314], [9.701, 5.253, 5.586], [0.204, 3.301, 7.991], [2.996, 0.169, 1.04], [7.471, 4.939, 0.82]]}}, "structure_relaxed_by_dft": {"cubic_cell_side_angstrom": 10.372, "positions_angstrom": {"Ni": [[3.222, 8.906, 7.324], [0.579, 9.028, 7.285], [3.588, 0.291, 9.143], [1.732, 6.141, 10.095], [3.993, 8.259, 9.757], [10.185, 3.535, 3.692], [8.988, 0.851, 1.711], [9.856, 5.799, 1.278], [6.276, 3.612, 3.236], [3.835, 5.688, 6.144], [1.456, 4.402, 1.982], [4.502, 10.074, 3.387], [2.074, 2.13, 10.2], [2.386, 0.876, 6.355], [5.405, 10.146, 0.767], [6.571, 1.791, 4.935], [0.864, 1.857, 1.953], [5.812, 5.864, 4.667], [8.217, 4.696, 7.714], [1.637, 5.356, 4.215], [2.501, 8.426, 3.242], [8.89, 9.163, 3.207], [6.047, 8.177, 3.124], [8.293, 5.018, 3.415], [7.101, 0.492, 6.91], [6.668, 8.722, 9.316], [7.871, 7.296, 4.824], [2.187, 0.756, 3.772], [5.079, 7.225, 7.755], [8.259, 7.257, 10.297], [1.106, 0.799, 8.456], [3.184, 2.649, 1.946], [4.144, 2.029, 4.26], [5.883, 7.181, 0.724], [7.947, 7.052, 2.303], [0.732, 9.309, 4.799], [8.92, 2.368, 5.778], [9.969, 1.047, 4.039], [3.244, 3.234, 6.265], [5.195, 1.895, 7.801], [0.624, 10.227, 0.37], [9.209, 3.366, 1.528], [0.659, 6.363, 7.701], [6.671, 5.98, 9.069], [1.904, 8.28, 0.913], [6.882, 8.475, 6.784], [5.52, 4.479, 7.421], [2.341, 4.356, 8.475], [3.942, 4.51, 3.522], [4.342, 5.657, 9.575], [4.853, 0.213, 5.911], [8.833, 9.602, 5.687], [9.081, 1.213, 8.154], [5.058, 4.158, 1.167], [6.977, 2.377, 1.101], [6.888, 0.377, 2.835], [7.352, 4.186, 5.52], [8.726, 7.088, 7.699], [0.929, 2.699, 5.597], [3.538, 6.227, 1.647], [0.019, 7.994, 9.487], [10.033, 6.893, 3.662], [8.36, 3.173, 9.553], [2.045, 7.355, 5.718], [8.764, 9.853, 10.081], [4.852, 8.106, 5.375], [4.653, 2.025, 10.35], [0.494, 3.981, 10.211]], "Si": [[1.723, 4.893, 6.388], [4.202, 8.412, 1.695], [2.897, 6.728, 8.089], [5.851, 5.833, 2.505], [5.992, 3.681, 9.473], [10.023, 7.564, 5.818], [5.18, 3.688, 5.32], [1.386, 6.593, 2.275], [5.242, 9.685, 7.944], [3.023, 9.47, 5.153], [0.608, 9.969, 2.615], [9.837, 8.179, 1.337], [1.929, 9.11, 9.171], [7.363, 9.094, 1.313], [2.96, 4.221, 0.302], [5.159, 1.701, 2.254], [9.591, 5.633, 9.337], [10.034, 1.792, 10.184], [2.964, 2.198, 8.173], [6.854, 6.224, 6.652], [3.686, 6.666, 4.063], [0.107, 0.729, 6.32], [6.673, 9.657, 4.804], [8.195, 2.375, 3.389], [8.648, 9.31, 7.983], [7.326, 2.675, 7.353], [2.099, 3.09, 3.793]], "W": [[6.854, 0.961, 9.444], [9.704, 5.013, 5.622], [0.021, 3.443, 7.798], [2.94, 0.257, 1.324], [7.523, 4.949, 0.796]]}}, "run_times": ["tight r²SCAN relaxation in our DFT code, 6 runs (100 atoms): 25 to 58 s each on 16 vCPUs (AMD EPYC, Intel Xeon).", "r²SCAN relaxations in our DFT code at a strain of each sign, 28 runs (100 atoms): 34 to 119 s each on 16 vCPUs (AMD EPYC, Intel Xeon)."]}